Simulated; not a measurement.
{"step": "MoCl2* + H* → MoCl* + HCl*", "face": "β-Mo₂N(001)", "about": "Part of a network of reactions for the thermal atomic layer deposition of Mo2N on itself. The slab was cut from the crystal at rev-vdW-DF2's lattice (a = 4.244, c = 7.987 Å), and is 10.3 Å thick, with its lowest 67% of atoms held and Mo and N outermost. In rev-vdW-DF2 it had the lowest surface energy of 12 endings with the film's own formula, of 8 low-index faces that aren't polar, each in its smallest cell. In rev-vdW-DF2's tests of this slab with Cl, CO and an adatom, a finer k-mesh than the energies' moved an energy of adsorption by up to 0.03 eV (1.3%), a wider cell (where the site was the same) by 0.01 eV (0.4%), and more held layers by 0.01 eV (0.6%), where the percentages are of those energies' mean size. In rev-vdW-DF2 3.5% of the bulk crystal's phonon modes are imaginary, down to 125i cm⁻¹, so it may distort, though this slab didn't. By that functional's static energies this ending would take up more N wherever the film is stable, so a lone fragment here binds to a face that would probably be partly covered. Vibrations are taken on a rigid slab, so by the reduced mass the stretch of a bond to one of its N, other than H's, can be a quarter or more too low. The film is taken to be this form of the crystal, though it may grow in another, or be amorphous.", "method": "Plane-wave PAW DFT in our DFT code. rev-vdW-DF2 made the structures and vibrations, from starts that learned potentials proposed, and r²SCAN+rVV10, optB88-vdW and RPBE are single points on those structures. optB88-vdW is close kin to rev-vdW-DF2, so their agreement shows little, and RPBE has no dispersion, so it binds large fragments too weakly. A star marks what is adsorbed. Each fragment is alone in its cell on a clean face, where a film that grows is crowded and rough. Energies are electronic, with no zero-point energy unless they say so. The slab is Mo72N36, with its lowest 72 atoms held, in a cell of 1.08 nm² by 25 Å, with a dipole correction. Its k-mesh is 2×2 shifted for structures and 3×3 shifted for energies, which are extrapolated from a Gaussian smearing of 0.2 eV. Each energy had a search for lower electronic states. rev-vdW-DF2's also tested for a magnet, and the other methods have spin only where it found one. Reactants and products are each at their lowest found, and apart, from runs that aren't among those timed here.", "search": "The learned potential PET-MAD began 36 scans and 80 guesses with the bonds half made, and refined the lowest.", "known_errors": ["Against 9 binding energies of H, O and small molecules on Ru, Rh and Ir, derived from measurements, the mean absolute error was 0.33 eV (29% of the mean size) in rev-vdW-DF2, 0.49 (43%) in r²SCAN+rVV10, 0.33 (29%) in optB88-vdW and 0.29 (25%) in RPBE. In rev-vdW-DF2, all of them were too strong. RPBE's error is mostly that of NH₃ and two alkanes, which it binds too weakly or not at all. In rev-vdW-DF2, 7 differences between them of over 0.2 eV (0.61 on average) were 25% off, and 100% had the right sign. So rev-vdW-DF2 missed our pass mark (0.2 eV and 25%, with differences under 50% off and 85% right in sign). Trends between faces are barely tested. No measured case had a halogen, a precursor or a large ligand, or was on Mo or a compound.", "In all 26 whole reactions that were checked against tabulated enthalpies (of metal halides, carbonyls and RuO₄), all four methods put the way from the gaseous precursor to the film too far uphill, by a mean 1.6 to 1.9 eV a molecule (47% to 57% of the mean size). Their spread doesn't show this error, and how it's shared among the steps is unknown.", "A random 162 steps were searched again on PET-MAD alone, about three times as hard and from another seed. In rev-vdW-DF2 its top was over 0.1 eV lower (about 14% of a typical barrier) in 24, and that much higher in 11. Only 10 of the lower ones were converged saddles that lead to the products, and those were at most 0.5 eV lower.", "As a test of the program alone, VASP made r²SCAN+rVV10 single points on the same structures for 1099 steps of smaller fragments without spin. Its barriers differed from our DFT code's by a mean 0.004 eV (0.6% of their mean size), and by at most 0.03."], "outcome": "Its barrier is unknown, which doesn't show that the step is slow. The search with the potential found no path from these reactants to these products.", "reaction_energy_eV": {"rev-vdW-DF2": 2.3, "r²SCAN+rVV10": 2.45, "optB88-vdW": 2.3, "RPBE": 1.97, "range": "0.48 eV, 21% of their mean size (0.15 eV without RPBE)", "signs": "agree"}, "run_times": ["a search for a fragment's poses with the learned potential PET-MAD (111 atoms): 648 s on 16 vCPUs (Intel Xeon).", "a search for a step's saddles with the learned potential PET-MAD (112 atoms): 2,750 s on 16 vCPUs (AMD EPYC)."]}